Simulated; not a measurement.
{"material": "amorphous Ta₅₈Zr₄₂ oxide", "nominal_atomic_percent": {"O": 69.6, "Ta": 17.63, "Zr": 12.77}, "how_its_cells_were_made": "The learned potential PET-MAD-S 1.6 cooled 6 melts of about 102 atoms (starting temperature 4000 to 4500 K) at 89 to 98 K/ps, with its pressure corrected to DFT's, to 45% of their starting temperature, and then to 300 K in a few ps. VASP, in r²SCAN+rVV10 without spin, then relaxed each glass's atoms and volume at 0 K. Springs kept the hot anions from pairing. So fast a quench leaves more disorder than a real glass has, and the composition may really crystallise or unmix.", "cells": 6, "density": {"method": "The volume that VASP's r²SCAN+rVV10 gave after the learned potential's quench.", "known_error": "It was 4% from the measured density (root mean square) in 45 oxide glasses and dense films.", "g_per_cm3": 6.96}, "thermal_conductivity": {"method": "Calculated by the harmonic theory of Allen and Feldman, in r²SCAN+rVV10 without spin, by our plane-wave PAW DFT code. That relaxed each cell's atoms again at its volume, to 0.003 eV/Å, and found its force constants by perturbation theory, at 500 eV and Γ. They were interpolated to 4×4×4 wavevectors, with the long-ranged forces of the Born charges. A mode's diffusivity sums its couplings to the others by the heat flux, and we gave that sum's delta function a Gaussian's standard deviation of 1.1 meV, which is four spacings of the lower half of the modes. The modes have Bose–Einstein statistics, and the structure is frozen at every temperature. Anharmonicity, the long free paths of sound waves, any electrons' heat and a film's interfaces are left out.", "known_error": "It usually reads low, and it failed its check on films. For about 55 bulk oxide glasses at room temperature, it gave a median 0.8 of the measured value, and 0.65 to 1.1 for eight in ten. About a quarter of those were measured as diffusivities, which we multiplied by our own heat capacities. For 19 oxide and nitride films the median was 0.8 too, but that range was 0.5 to 1.6, and it predicted the changes between one laboratory's films no better than assuming none. In–Zn and In–Ga–Zn oxides read 0.45 to 0.75, and no oxide of Hf or Zr could be checked. Other temperatures are nearly unchecked, and the cold values can be much lower still, as Si₃N₄'s was at 100 K.", "numerical_tests": "In tests on three to fourteen oxide cells each, other k-points, a higher cutoff or HSE06 moved the value at 300 K by under 2%. Twice the atoms moved Al₂O₃'s by 2%, and SiO₂'s by −1 ± 8%. VASP's force constants, with our own sum, agreed within 3% in two cells.", "cautions": ["Some of these results are doubtful; see the notes after them."], "at_300_k_w_per_m_k": 0.819, "its_standard_error_over_the_cells": 0.02, "by_cell_at_300_k_w_per_m_k": {"1": 0.805, "2": 0.726, "3": 0.837, "4": 0.849, "5": 0.857, "6": 0.841}, "thermal_diffusivity_at_300_k_mm2_per_s": 0.347, "by_temperature_w_per_m_k": {"100 K": 0.407, "150 K": 0.562, "200 K": 0.676, "250 K": 0.759, "300 K": 0.819, "400 K": 0.897, "500 K": 0.942, "600 K": 0.97}, "notes_on_the_results": {"cautions": ["In cells 2, 3 and 4, some interpolated modes away from Γ are imaginary, and are left out."]}}, "minimum_thermal_conductivity": {"method": "Cahill and Pohl's formula, for comparison, with the speeds of sound from Voigt's averages of VASP's r²SCAN+rVV10 elastic constants. For those a learned potential proposed how the ions follow a strain.", "known_error": "For about 75 oxides and nitrides, the value at 300 K was a median 1.0 times the measured one, and 0.7 to 1.6 for eight in ten. Such cells' Young's moduli average about a fifth under the measured ones, so the speeds are probably a tenth low.", "longitudinal_and_transverse_speeds_km_per_s": [4.59, 2.47], "at_300_k_w_per_m_k": 0.88, "at_high_temperature_w_per_m_k": 0.96}, "thermodynamics": {"method": "Our harmonic sums over the same r²SCAN+rVV10 modes of our DFT code, at constant volume.", "known_error": "They weren't checked against measurements. They leave out anharmonicity, expansion, the glass transition and the configurational entropy.", "heat_capacity_j_per_g_k": {"100 K": 0.142, "150 K": 0.212, "200 K": 0.267, "250 K": 0.309, "300 K": 0.339, "400 K": 0.379, "500 K": 0.403, "600 K": 0.417}, "vibrational_entropy_at_300_k_j_per_k_and_mole_of_atoms": 19.8, "zero_point_energy_mev_per_atom": 70.5}, "vibrations": {"method": "Our sums over the same harmonic r²SCAN+rVV10 modes and Allen–Feldman diffusivities of our DFT code, with the cells pooled. A participation ratio is 1 where all atoms share a mode's energy equally.", "known_error": "They weren't checked against measurements. In four cells of various glasses, VASP's wavenumbers agreed within about 5 cm⁻¹ (root mean square). So small a cell describes the lowest band poorly, and overstates a localised mode's participation ratio.", "columns": ["per cent of the modes", "their mean diffusivity in mm²/s", "per cent of the conductivity at 300 K", "their mean participation ratio at Γ", "per cent of the infrared intensity at Γ, by the Born charges of every cell"], "by_wavenumber_per_cm": {"0 to 50": [2.0, 0.791, 6.1, 0.19, 0.1], "50 to 100": [7.5, 0.498, 14.2, 0.25, 0.8], "100 to 150": [8.6, 0.406, 13.2, 0.31, 1.6], "150 to 200": [9.2, 0.363, 12.1, 0.38, 3.5], "200 to 250": [8.8, 0.338, 10.5, 0.4, 5.6], "250 to 300": [8.2, 0.317, 8.8, 0.4, 8.3], "300 to 350": [7.2, 0.299, 6.8, 0.39, 9.6], "350 to 400": [7.0, 0.293, 6.1, 0.36, 9.6], "400 to 450": [7.1, 0.268, 5.3, 0.33, 8.2], "450 to 500": [6.1, 0.246, 3.9, 0.28, 8.2], "500 to 550": [4.7, 0.25, 2.7, 0.23, 8.4], "550 to 600": [4.0, 0.242, 2.1, 0.21, 7.9], "600 to 650": [4.3, 0.278, 2.3, 0.23, 9.0], "650 to 700": [3.7, 0.288, 1.9, 0.24, 5.6], "700 to 750": [2.5, 0.311, 1.2, 0.21, 4.9], "750 to 800": [2.0, 0.36, 1.0, 0.25, 3.2], "800 to 850": [2.2, 0.316, 0.8, 0.22, 2.2], "850 to 900": [2.1, 0.248, 0.6, 0.15, 1.5], "900 to 950": [1.9, 0.155, 0.3, 0.13, 1.3], "950 to 1000": [0.7, 0.071, 0.0, 0.08, 0.5]}}, "dielectric_response": {"method": "Perturbation theory in r²SCAN+rVV10 by our DFT code, on a shifted 2×2×2 mesh, with the ions' part from the harmonic modes at Γ. One soft mode can dominate that part in a cell, so these are medians over every cell.", "known_error": "These weren't themselves checked against measurements. In 356 oxide cells both constants were a median 2% above those of a method in VASP, whose static constant erred by about 25% against measured oxides. That one was 1.6 to 1.8 times too high for five of nine films with much La or Zr, and only 0.4 to 0.6 of the four highest measured constants, those of Nb₂O₅, SrTa₂O₆, LaLuO₃ and a bismuth borate.", "electronic_dielectric_constant": 4.54, "static_dielectric_constant": 22.3, "mean_born_charges_e": {"O": -2.54, "Ta": 6.07, "Zr": 5.42}}, "run_times": ["r²SCAN+rVV10 relaxation, perturbation theory with a field and Allen–Feldman sums in our DFT code, 6 runs (102 atoms): 574 to 682 s each on 16 vCPUs (AMD EPYC)."]}